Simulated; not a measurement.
{"property": "capture of carriers at a defect's level", "host": "β-Ga₂O₃", "formula": "Ga2O3", "space_group": "C2/m", "defect": "a vacancy of O next to a vacancy of O", "symbol": "v_O–v_O", "level": "(+3/+2)", "lies_on": "site 1 of O's 3 kinds (3 Ga at a mean 1.91 Å in the crystal) and site 2 of O's 3 kinds (4 Ga at a mean 2.01 Å in the crystal)", "method": "Every value is calculated by DFT, and not measured, in our plane-wave PAW DFT code. Each is under its method's name: the screened hybrid HSE06; DD-r²SCAN, which is r²SCAN with a share of 1/ε∞ = 0.265 of unscreened exact exchange; the middle-range hybrid HISS; or plain r²SCAN, whose gap is too narrow. The cell has 170 sites, on r²SCAN's lattice, with one mean-value k-point and smooth cutoffs centred on 510 eV (HSE06 and HISS) and 540 eV (DD-r²SCAN and r²SCAN). Each charge's start came from a search of many sites, shapes and spins in r²SCAN and HSE06, on an earlier build. HSE06 relaxed those starts. To find two states that a downhill path joins, one charge's structure is then given the other charge and relaxed. Each method relaxed both states at those spins, and followed each along the line through the minima, with closed shells kept unpolarised. Lower electronic states were searched for at both minima's structures, and not at the other points. The points take a looser SCF tolerance than the default, which moved a test's energy by under 0.2 meV. Where the carrier leaves its orbital on the defect, the difference of the two curves is extended as a straight line. Levels have Kumagai and Oba's correction (Phys. Rev. B 89, 195205), and count from that method's own band edges. The ions beyond the cell are added, as a second vibration that a point charge displaces, to the relaxation energies, Huang–Rhys factors, light, barriers and cross-sections. Cross-sections follow Alkauskas, Yan and Van de Walle (Phys. Rev. B 90, 075202), on each method's anharmonic curves. All take HSE06's electron–phonon coupling with the bands within 26 meV of the edge, uncorrected for the cell's charge, and a point charge's Sommerfeld factor at HSE06's harmonic mean mass. That analysis is by our own code. There is no spin–orbit coupling, dispersion term, vibrational entropy or narrowing of the gap by vibrations.", "lab_check": {"result": "This kind missed most of the marks that were set before it was compared with measurements. Only its levels passed. The figures are HSE06's, mostly for Si, Ge and GaN, and no gate oxide or silicon nitride was checked.", "levels": "Passed in HSE06 and DD-r²SCAN, and missed in the other two. 55 of 57 were found, and missed by 0.13 eV on average (10% of the gap), and by up to 0.67. DD-r²SCAN's missed by 0.13, HISS's by 0.18 and r²SCAN's by 0.28. Differences within a host missed by 0.14 eV, which is 90% of their mean size, though those over 0.2 eV had the right sign in 93% of pairs. The only three in oxides (Ga₂O₃ and ZnO) were all about 0.4 eV too shallow (34 to 71% of their depth). HSE06's gaps of GaN and AlN are 8% too narrow, and the other hybrids' 5 to 16% too wide. Oxides' gaps may be further off.", "relaxation_energies": "Missed. 20 were too large by 0.17 eV on average (53% of the measured mean), as an offset and not a factor, and the other hybrids' were larger still. In GaN about 0.07 eV of that comes from how the measured ones are defined. Changes within a host were good to 28%, and those over 0.1 eV had the right sign in 96% of pairs. Ten phonon energies were 37% too low, largely as they leave out the ions beyond the cell.", "light": "Missed. All 16 energies were too low, by 0.45 eV on average (17%; DD-r²SCAN's missed by 12% and HISS's by 11%) and by up to 1.3 in ZnO, though changes over 0.2 eV within a host all had the right sign. Ten widths in GaN were within 11% on average, but their order was unreliable.", "cross_sections": "Missed badly. 30 of 44 got a value. The 16 that release under three times their relaxation energy were off by a median factor of 10, and by up to 10⁵. The other 14 were off by a median factor of about 6,000, and by up to 10¹⁰ or more, nearly all too low, as were all 7 at attractive centres.", "barriers": "Missed. The cross-sections' own had a value for only 11, which missed by 0.02 eV on average, or as much as their size. Of the 16 classical barriers on the curves, 8 were under 0.1 eV, and the rest were 0.12 to 2.3 eV. So a high barrier or a small cross-section here doesn't show that the real capture is slow."}, "known_error": "A random sample, of 69 levels of 25 defects, was repeated in HSE06 in a cell about twice as large, at one k-point. In gaps over 2 eV the levels moved by 0.3% of the gap on average, the relaxation energies by 1.5% of their mean and the barriers by 5% of theirs. In narrower gaps those were 1.3%, 7% and 27%, the last mostly in a few cases. Cross-sections typically moved under twofold, but at worst by over 10⁵ (in Ge). By the later, fuller set of those repeats, about one in nine distances between the minima, and one in seven Huang–Rhys factors, moved by 10% or more. Searching 26 crossings in all coordinates changed their barriers by about 20% of their mean, and lowered 5 by over 0.1 eV. In a small cell, VASP's HSE06 repeated 172 sums of the two relaxation energies to 0.3% of their mean in the wider gaps, and to 0.5% in the narrower. In one more it ended in another electronic state, and was 55% higher. A barrier that rests on an extended curve is rough. Searching 61 defects again, with three times the random moves, found a lower state at 7 of their 183 stable charges (4%).", "definitions": "Q is the mass-weighted distance along the straight line from the higher charge's minimum (x = 0) to the lower's (x = 1). A charge's relaxation energy is its energy at the other's structure above its own minimum. Its phonon energy is from the cell's curvature along Q about that minimum, and its Huang–Rhys factor counts the phonons in its relaxation. A barrier on the curves is the least classical energy at which the two states meet, with the carrier at its band's edge. Tunnelling or a crossing off the line can make a real activation energy far lower, and a repulsive centre's field adds to it. Marcus's is (released − λ)²/4λ, for the mean relaxation energy λ, where the two are within twofold. A capture is inverted if it releases more than the final charge's relaxation energy. Light's energies are vertical ones, between the level and that band's edge. They're given where they lie in the gap and both charges keep the carrier on the defect, and don't show that it glows. A width is at half height, for a Gaussian. It takes one vibration along the line for all those in the cell, and so is narrower than they would give wherever soft and stiff ones both take part. A cross-section is for direct capture by many phonons alone, into one final structure, and is the coefficient over √(3kT/m), with the density-of-states mass. It leaves out capture through excited or hydrogen-like states, other vibrations, Auger capture and light, so a real one can be far larger. The carrier is taken to be in its band, though many oxides trap holes by themselves. A host's atom between the sites, with an empty site beside it, has sometimes just swung aside by about 1 Å, with its bonds whole. A small v is a vacancy.", "notes_with_values_in_HSE06_unless_they_name_another_method": ["In this host HSE06 traps a hole with no defect, about 0.24 eV from its band's edge. So a defect binds one only by as much as its level is deeper than that.", "Some of these results are doubtful; see the notes after them."], "band_gap_eV": {"HSE06": 4.21, "DD-r²SCAN": 5.54, "HISS": 5.39, "r²SCAN": 3.02}, "level_above_valence_band_eV": {"HSE06": 1.7, "DD-r²SCAN": 2.53, "HISS": 2.44, "r²SCAN": 0.81}, "distance_between_the_minima_u½Å": {"HSE06": 5.17, "DD-r²SCAN": 5.11, "HISS": 5.16, "r²SCAN": 5.17}, "longest_move_of_an_atom_Å": {"HSE06": 0.53, "DD-r²SCAN": 0.52, "HISS": 0.52, "r²SCAN": 0.53}, "part_of_each_relaxation_energy_from_ions_beyond_the_cell_eV": 0.3, "states": [{"charge": 3, "net_spin_μB": 1, "structure_in_HSE06": "One Ga lies between the sites, with 3 O at 1.82 to 2.09 Å. A 4-fold site of Ga is empty, 1.05 Å from the Ga. A 3-fold site of O is empty, 1.72 Å from the Ga. A 4-fold site of O is empty, 2.91 Å from the Ga.", "relaxation_energy_eV": {"HSE06": 1.33, "DD-r²SCAN": 1.45, "HISS": 1.5, "r²SCAN": 1.16}, "phonon_energy_meV": {"HSE06": 26, "DD-r²SCAN": 27, "HISS": 27, "r²SCAN": 24}, "Huang_Rhys_factor": {"HSE06": 43.0, "DD-r²SCAN": 46.0, "HISS": 48.0, "r²SCAN": 39.0}}, {"charge": 2, "net_spin_μB": 0, "structure_in_HSE06": "A 3-fold site of O is empty. A 4-fold site of O is empty. The two empty sites are 3.20 Å apart.", "relaxation_energy_eV": {"HSE06": 1.4, "DD-r²SCAN": 1.46, "HISS": 1.55, "r²SCAN": 1.31}, "phonon_energy_meV": {"HSE06": 21, "DD-r²SCAN": 22, "HISS": 22, "r²SCAN": 21}, "Huang_Rhys_factor": {"HSE06": 56.0, "DD-r²SCAN": 57.0, "HISS": 60.0, "r²SCAN": 53.0}}], "electron_capture": {"reaction": "v_O–v_O(+3) + e⁻ → v_O–v_O(+2)", "centre": "attractive", "energy_released_eV": {"HSE06": 2.51, "DD-r²SCAN": 3.01, "HISS": 2.95, "r²SCAN": 2.22}, "Marcus's_barrier_eV": {"HSE06": 0.24, "DD-r²SCAN": 0.41, "HISS": 0.33, "r²SCAN": 0.19}, "emitted_light_eV": {"HSE06": 1.11, "DD-r²SCAN": 1.55, "HISS": 1.4, "r²SCAN": 0.9}, "its_width_at_0_K_eV": {"HSE06": 0.45, "DD-r²SCAN": 0.46, "HISS": 0.47, "r²SCAN": 0.44}, "absorbed_light_that_frees_the_carrier_eV": {"HSE06": 3.84, "DD-r²SCAN": 4.46, "HISS": 4.45}, "doubts_on_the_cross_section": "An attractive centre often captures much faster through its hydrogen-like states.", "direct_multiphonon_cross_section_at_300_K_cm²": {"HSE06": 2.1e-16, "DD-r²SCAN": 1.7e-19, "HISS": 4e-18, "r²SCAN": 2.9e-15}, "its_range_among_the_hybrids_in_decades": 3.1, "in_HSE06": {"coupling_eV_per_u½Å": 0.067, "coupling_taken_at": "v_O–v_O(+2)", "Sommerfeld_factor_at_300_K": 23.0, "coefficient_at_300_K_cm³_per_s": 4.7e-09, "cross_section_cm²": {"150 K": 1.3e-16, "450 K": 4.7e-16}, "its_activation_energy_near_300_K_eV": 0.04}}, "hole_capture": {"reaction": "v_O–v_O(+2) + h⁺ → v_O–v_O(+3)", "centre": "repulsive", "energy_released_eV": {"HSE06": 1.7, "DD-r²SCAN": 2.53, "HISS": 2.44, "r²SCAN": 0.81}, "barrier_on_the_curves_eV": {"HSE06": 0.04, "r²SCAN": 0.04}, "Marcus's_barrier_eV": {"HSE06": 0.02, "DD-r²SCAN": 0.2, "HISS": 0.14, "r²SCAN": 0.04}, "emitted_light_eV": {"HSE06": 0.36, "DD-r²SCAN": 1.08, "HISS": 0.94}, "its_width_at_0_K_eV": {"DD-r²SCAN": 0.47, "HISS": 0.47}, "absorbed_light_that_frees_the_carrier_eV": {"HSE06": 3.1, "DD-r²SCAN": 4.0, "HISS": 3.99, "r²SCAN": 2.12}, "doubts_on_the_cross_section": "A point charge overstates the repulsion of so heavy or weakly screened a carrier.", "direct_multiphonon_cross_section_at_300_K_cm²": {"HSE06": 2.9e-24, "DD-r²SCAN": "under 1e-24", "HISS": "under 1e-24", "r²SCAN": 2.1e-24}, "in_HSE06": {"coupling_eV_per_u½Å": 0.0048, "coupling_taken_at": "v_O–v_O(+3)", "Sommerfeld_factor_at_300_K": 2.8e-09, "coefficient_at_300_K_cm³_per_s": 1.8e-17, "cross_section_cm²": {"150 K": "under 1e-24", "450 K": 5.5e-23}, "its_activation_energy_near_300_K_eV": 0.2}}, "agreement_between_methods": {"the_level_lies": {"in the gap's lower half": "HSE06, DD-r²SCAN, HISS and r²SCAN"}, "the_lower_barrier_on_the_curves_is": {"the hole's": "HSE06, DD-r²SCAN, HISS and r²SCAN"}, "the_electron's_capture_is": {"inverted": "HSE06, DD-r²SCAN, HISS and r²SCAN"}, "the_hole's_capture_is": {"inverted": "HSE06, DD-r²SCAN and HISS", "not inverted": "r²SCAN"}, "range_of_λ_among_the_hybrids_as_percent_of_its_mean": 11}, "atoms_in_HSE06": {"orbital_that_takes_the_carrier": "By Löwdin's projections at x = 0.4 and one k-point, which can make like atoms differ, it has 41% on Ga1 (mostly s), 7% on Ga2 (mostly p), 6% on Ga3 (mostly p), 6% on O1 (mostly p) and 6% on O2 (mostly p), and 4% on the half of the atoms that is furthest from the defect.", "bonds_and_near_distances_that_change_most_Å_from_+3_to_+2": ["Ga1–O3 2.088 → 2.907", "Ga1–Ga4 4.438 → 3.993", "Ga1–Ga2 3.103 → 2.794", "Ga1–Ga3 3.127 → 2.822", "Ga8–O3 2.027 → 1.947", "Ga7–O3 2.023 → 1.946", "Ga2–O5 1.908 → 1.973", "O6–Ga8 2.009 → 2.070", "O7–Ga9 2.129 → 2.069"], "shortest_distances_between_a_vacancy's_neighbours_Å": ["Ga–Ga 3.10 → 2.79 (3.30 in the perfect crystal)", "Ga–Ga 3.13 → 2.82 (3.30 in the perfect crystal)", "Ga–Ga 3.33 → 3.19 (3.04 in the perfect crystal)", "Ga–Ga 3.35 → 3.35 (3.04 in the perfect crystal)", "Ga–Ga 3.41 → 3.41 (3.11 in the perfect crystal)", "Ga–Ga 3.42 → 3.42 (3.11 in the perfect crystal)"], "columns": "atom | place at x = 0, in Å from the defect's middle | move to x = 1, in Å | moments at x = 0 and 1, in μB | Bader charges likewise", "nearest_atoms": ["Ga1 | 1.07 0.00 -0.37 | -0.52 0.00 -0.12 | 0.42 0.00 | 1.39 0.92", "O1 | 1.20 -1.52 0.62 | -0.01 0.08 -0.09 | 0.07 0.00 | -1.31 -1.32", "O2 | 1.20 1.50 0.64 | 0.00 -0.08 -0.09 | 0.07 0.00 | -1.31 -1.32", "O3 | 3.16 0.00 -0.30 | 0.30 0.00 0.03 | 0.00 0.00 | -1.34 -1.34", "Ga2 | 0.18 1.66 -2.84 | 0.00 -0.07 0.09 | 0.07 0.00 | 1.97 1.92", "Ga3 | 0.18 -1.67 -2.85 | 0.00 0.07 0.08 | 0.07 0.00 | 1.97 1.92", "Ga4 | -3.19 0.00 0.86 | -0.01 0.00 0.01 | 0.00 0.00 | 2.01 2.00", "Ga5 | -1.28 -1.67 3.14 | 0.01 0.00 0.00 | 0.00 0.00 | 2.01 2.01", "Ga6 | -1.29 1.68 3.15 | 0.01 0.00 0.00 | 0.00 0.00 | 2.01 2.01", "O4 | -1.51 0.01 4.06 | 0.01 0.00 0.00 | 0.00 0.00 | -1.33 -1.33", "Ga7 | 3.15 -1.58 0.96 | -0.02 0.06 -0.06 | 0.00 0.00 | 2.05 2.05", "Ga8 | 3.15 1.57 0.97 | -0.02 -0.06 -0.07 | 0.00 0.00 | 2.05 2.05", "O5 | 0.31 3.06 -4.12 | 0.00 -0.03 0.04 | 0.00 0.00 | -1.34 -1.34", "O6 | 2.97 3.03 2.34 | -0.01 -0.02 -0.03 | 0.00 0.00 | -1.34 -1.34", "O7 | 5.03 -1.49 1.56 | 0.01 -0.02 0.02 | 0.00 0.00 | -1.34 -1.34", "Ga9 | 4.88 -3.05 3.00 | -0.01 0.02 -0.02 | 0.00 0.00 | 2.05 2.05"]}, "curves_in_HSE06": {"columns": "x | Q in u½Å | the cell's energy in eV above its own minimum, of v_O–v_O(+3) | of v_O–v_O(+2). Brackets mark a point that the curve leaves out, as one charge's electrons are changing their state there or before it, and a dash one that wasn't obtained.", "points": ["-0.68 | -3.52 | 2.695 | (4.745)", "-0.56 | -2.91 | 1.480 | (3.449)", "-0.42 | -2.17 | 0.645 | 2.466", "-0.31 | -1.60 | 0.295 | 1.967", "0.00 | 0.00 | 0.000 | 1.108", "0.20 | 1.03 | 0.064 | 0.739", "0.40 | 2.07 | 0.216 | 0.441", "0.60 | 3.10 | 0.429 | 0.208", "0.80 | 4.14 | 0.700 | 0.055", "1.00 | 5.17 | 1.035 | 0.000", "1.32 | 6.85 | 1.733 | 0.158", "1.63 | 8.41 | 2.560 | 0.605", "1.95 | 10.07 | (3.570) | 1.388", "2.30 | 11.92 | – | 2.569"]}, "host_crystal": {"primitive_cell_Å": ["0.0000 3.0398 0.0000", "-1.3888 0.0000 5.6410", "6.1283 -1.5199 0.0022"], "supercell_matrix": [[-2, -2, -1], [-4, 1, 0], [1, -1, -2]], "nearest_image_Å": 12.6, "means_over_directions_in_r²SCAN": {"optical_permittivity": 3.78, "static_permittivity": 11.0, "mean_longitudinal_optical_phonon_meV": 80}, "masses_of_one_band_and_valley_in_HSE06": {"electron": {"density_of_states": 0.27, "harmonic_mean": 0.27}, "hole": {"density_of_states": 3.7, "harmonic_mean": 3.6}}}, "notes_on_the_results": {"notes_with_values_in_HSE06_unless_they_name_another_method": ["v_O–v_O(+3) is never the lowest charge if another defect of the same atoms counts at +4 (a negative U), by at least 0.68 eV: +4 and +2 are equal at 2.09 eV from the valence band's edge, though their lowest states and its own aren't all on one kind of site.", "This v_O–v_O(+2) lies 0.29 eV above the lowest that was found at that charge, which lies on site 1 of O's 3 kinds (3 Ga at a mean 1.91 Å in the crystal) and site 3 of O's 3 kinds (3 Ga at a mean 1.87 Å in the crystal). The level between the two charges' lowest states, which needs a change of site, is at 1.41 eV from the valence band's edge.", "In the search for starts this pair at +3 lay above its separated parts at every Fermi level, so there it isn't bound, and would last only while they can't move."]}, "run_times": ["HSE06 relaxation and search for lower electronic states in our DFT code, 4 runs (168 atoms): 20 to 30 s each on one H200.", "HSE06 in our DFT code: both charges' relaxations, the points of both curves, and the searches for lower electronic states (168 atoms): 195 s on one H200.", "HSE06 relaxation of the perfect supercell, and band edges in the primitive cell, in our DFT code (170 atoms): 19 s on one H200.", "HSE06 electron–phonon couplings with the band edges in our DFT code (168 atoms): 153 s on one H200.", "DD-r²SCAN in our DFT code: both charges' relaxations, the points of both curves, and the searches for lower electronic states (168 atoms): 232 s on one H200.", "DD-r²SCAN relaxation of the perfect supercell, and band edges in the primitive cell, in our DFT code (170 atoms): 17 s on one H200.", "HISS in our DFT code: both charges' relaxations, the points of both curves, and the searches for lower electronic states (168 atoms): 320 s on one H200.", "HISS relaxation of the perfect supercell, and band edges in the primitive cell, in our DFT code (170 atoms): 51 s on one H200.", "r²SCAN in our DFT code: both charges' relaxations, the points of both curves, and the searches for lower electronic states (168 atoms): 611 s on 32 vCPUs (AMD EPYC).", "r²SCAN relaxation of the perfect supercell, and band edges in the primitive cell, in our DFT code (170 atoms): 20 s on 32 vCPUs (AMD EPYC)."]}